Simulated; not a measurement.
{"fragment": "CH2", "formula": "CH2", "covered_by": "CO*, 10 in the cell, or 9.9 a nm²", "face": "Rh(111)", "about": "Part of a network of reactions for the thermal atomic layer deposition of Rh on itself. The slab was cut from the crystal at rev-vdW-DF2's lattice (a = 3.811 Å), and is 6.6 Å thick, with its lowest 50% of atoms held. In rev-vdW-DF2's tests of this slab with Cl, CO and an adatom, a finer k-mesh than the energies' moved an energy of adsorption by up to 0.01 eV (0.6%), a wider cell (where the site was the same) by 0.04 eV (2.1%), and more held layers by 0.06 eV (3.0%), where the percentages are of those energies' mean size. The clean slab has no moment in rev-vdW-DF2, but r²SCAN+rVV10 has a magnetic state that is 3 meV an atom lower, which isn't used.", "method": "Plane-wave PAW DFT in our DFT code. rev-vdW-DF2 made the structures and vibrations, from starts that learned potentials proposed, and r²SCAN+rVV10, optB88-vdW and RPBE are single points on those structures. optB88-vdW is close kin to rev-vdW-DF2, so their agreement shows little. RPBE has no dispersion, so it binds large fragments too weakly, to the slab and to each other. A star marks what is adsorbed. Energies are electronic, with no zero-point energy unless they say so. PET-MAD ran with D3 dispersion. The slab is Rh64, with its lowest 32 atoms held, in a cell of 1.01 nm² by 22.5 Å, with a dipole correction. Its k-mesh is 2×2 shifted for structures and 3×3 shifted for energies, which are extrapolated from a Gaussian smearing of 0.2 eV. Each energy had a search for lower electronic states. rev-vdW-DF2's also tested for a magnet, and the other methods have spin only where it found one. In a bond or a structure the slab's atoms are marked (s) and the layer's (l), and z is from the slab's highest atom under the layer alone. Atoms count as bonded within 1.22 times the sum of their covalent radii plus 0.1 Å, and hollows of different stacking aren't told apart. Wavenumbers are with the slab held still, so by the reduced mass the stretch of a bond to one of its atoms is too low, by up to about half where that atom is much the lighter. The layer is held still too, so the stretch of a heavy atom's bond to one of its light atoms can be several times too low. The layer's copies are spectators, and whatever the equation names is added to them. Every structure has that same count, which stay whole on the slab but are arranged anew, and its energy is taken against the layer alone, as its own search arranged it, which needn't be the lowest way. What is added can squeeze the spectators into the rest of a small cell, which can cost more than on a wide face at this coverage. Only a metal atom that is added, bare or in a complex, may bond to spectators, and not if one of its ligands is their like. Any other bond to one counts as another species, and so as another step. Whether such a layer would form, or last at a process's temperature, isn't tested here.", "the_layer_alone_in_rev-vdW-DF2": {"copies_by_their_bonds": {"C to 3 Rh": 6, "C to 2 Rh": 2, "C to 1 Rh": 2}}, "known_errors": ["Against 9 binding energies of H, O and small molecules on Ru, Rh and Ir, derived from measurements, the mean absolute error was 0.33 eV (29% of the mean size) in rev-vdW-DF2, 0.49 (43%) in r²SCAN+rVV10, 0.33 (29%) in optB88-vdW and 0.29 (25%) in RPBE. In rev-vdW-DF2, all of them were too strong. RPBE's error is mostly that of NH₃ and two alkanes, which it binds too weakly or not at all. In rev-vdW-DF2, 7 differences between them of over 0.2 eV (0.61 on average) were 25% off, and 100% had the right sign. So rev-vdW-DF2 missed our pass mark (0.2 eV and 25%, with differences under 50% off and 85% right in sign). Trends between faces are barely tested. No measured case had a halogen, a precursor or a large ligand, or was on Mo or a compound.", "That check is of clean faces. Among spectators only two values were checked, water's binding among O on Ru and CO's barrier to burning among O on Rh (with 0.44 of a layer, against the measured 0.5), and the mean absolute error was 0.18 eV (20% of the mean size) in rev-vdW-DF2, 0.33 (37%) in r²SCAN+rVV10, 0.18 (21%) in optB88-vdW and 0.27 (30%) in RPBE. These are too few for a pass.", "A lower arrangement may exist. A fragment that is no step's reactant has seldom had such a start.", "Of 161 random states and tops on covered faces, a search twice as long from another seed found one lower by over 0.1 eV for 29 (18%), by 1.12 eV at most, and only a higher one for 25. It found one for 1 of the 2 that had none.", "In 14 random cases with no spin in the narrower cells, VASP's r²SCAN+rVV10 gave the saddles' heights over their two ends within 0.008 eV of this program's on average (1.0% of their mean size), and 0.04 eV at worst."], "search": "The learned potential PET-MAD relaxed 72 starts, and then 32 changes to the lowest. Some were set aside, as it bonded to a spectator (18 starts). Another learned potential relaxed the lowest again. DFT relaxed 5 of the proposed structures.", "reaction": "CH4(g) → CH2* + H2(g)", "its_energy_eV": {"covered": {"rev-vdW-DF2": 1.11, "r²SCAN+rVV10": 1.06, "optB88-vdW": 1.1, "RPBE": 1.88, "range": "0.82 eV, 64% of their mean size (0.05 eV without RPBE)", "signs": "agree"}, "clean": {"rev-vdW-DF2": 0.66, "r²SCAN+rVV10": 0.62, "optB88-vdW": 0.75, "RPBE": 1.19}}, "rise_from_the_clean_face_eV": {"rev-vdW-DF2": 0.45, "r²SCAN+rVV10": 0.45, "optB88-vdW": 0.35, "RPBE": 0.69, "range": "0.34 eV, 70% of their mean size (0.10 eV without RPBE)", "signs": "agree"}, "in_rev-vdW-DF2": {"bonded": "C to 2 Rh", "bonded_on_the_clean_face": "C to 3 Rh; H to 1 Rh", "bonds_to_the_slab_Å": {"C1–Rh(s)": [2.03, 2.03]}, "own_bonds_Å": {"C1–H2": 1.1, "C1–H3": 1.1}, "bader_charge_e": -0.09, "bader_charges_e": {"C1": -0.23, "H2": 0.07, "H3": 0.07}, "work_function_eV": {"the_layer_alone": 7.07, "with_it": 6.83}, "wavenumbers_cm-1": "125 427 563 647 648 935 1337 2907 2982", "to_the_nearest_spectators_Å": ["C1–C(l) 2.80", "C1–C(l) 2.80", "H2–O(l) 3.00"], "structure_Å": "C1 0.00 0.00 1.52; H2 0.76 0.44 2.19; H3 -0.80 -0.47 2.12; Rh(s) 0.71 -1.10 -0.03; Rh(s) -0.59 1.17 -0.02; C(l) 0.71 -2.71 1.34; C(l) -1.99 1.96 1.34; O(l) 3.35 1.94 2.46"}, "run_times": ["a search for a fragment's layers with the learned potential PET-MAD (104 atoms): 1,546 s on 16 vCPUs (AMD EPYC).", "anneals by molecular dynamics, and relaxations with a learned potential, and not DFT (84 atoms): 80 s on one shared H100.", "relaxations with a learned potential, and not DFT, 2 runs (84 to 87 atoms): 2 s each on one shared H100.", "rev-vdW-DF2 relaxation of a slab in our DFT code, 9 runs (84 to 87 atoms): 51 to 265 s each on 16 vCPUs (AMD EPYC, Intel Xeon).", "rev-vdW-DF2 single point on a slab in our DFT code, with a search for lower electronic states, 4 runs (84 to 87 atoms): 41 to 900 s each on 16 vCPUs (AMD EPYC, Intel Xeon).", "a search for a fragment's poses with the learned potential PET-MAD (67 atoms): 74 s on 16 vCPUs (AMD EPYC).", "a search for a fragment's poses among spectators with the learned potential PET-MAD (87 atoms): 282 s on 16 vCPUs (Intel Xeon).", "r²SCAN+rVV10 single point on a slab in our DFT code, with a search for lower electronic states, 2 runs (84 to 87 atoms): 127 to 323 s each on 16 vCPUs (AMD EPYC, Intel Xeon).", "optB88-vdW single point on a slab in our DFT code, with a search for lower electronic states, 2 runs (84 to 87 atoms): 64 to 67 s each on 16 vCPUs (AMD EPYC).", "RPBE single point on a slab in our DFT code, with a search for lower electronic states, 2 runs (84 to 87 atoms): 46 to 76 s each on 16 vCPUs (AMD EPYC, Intel Xeon).", "rev-vdW-DF2 force constants of an adsorbate by finite differences in our DFT code (87 atoms): 270 s on 16 vCPUs (AMD EPYC)."]}